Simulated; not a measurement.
{"formula": "Sr2CaMoO6", "space_group": "Pmmn", "property": "second-order optical susceptibility", "method": {"name": "the symmetry of the structure as r²SCAN relaxed it, within 0.03 Å", "program": "dft", "known_error": "It is exact for that structure, but the relaxation can lose a weak distortion, and can't find one that the starting structure's symmetry forbids."}, "notes": ["The remaining notes are on the crystal's structure and ground state.", "A real form can lie above another if it is made at high pressure or temperature. DFT can also misrank two forms, as r²SCAN puts rutile above anatase, and hcp Co above bcc.", "The gap in r²SCAN is typically 20 to 30% too narrow, by our tests."], "values": {"powder_d_pm_per_V": 0.0, "largest_d_with_pump_and_harmonic_polarised_alike_pm_per_V": 0.0}, "structure": {"origin_choice": 2, "cell": {"a": 5.759, "b": 8.22, "c": 6.008}, "sites": [["Sr", "4e", 0.25, 0.0132, 0.2032], ["Ca", "2a", 0.25, 0.25, 0.7278], ["Mo", "2b", 0.25, 0.75, 0.7586], ["O", "4e", 0.25, 0.5188, 0.7787], ["O", "4f", 0.5058, 0.25, 0.4444], ["O", "4f", 0.5202, 0.25, 0.9977]], "relaxed_in": "r²SCAN", "starting_structure": "a calculated one from the Materials Project"}, "ground_state": {"method": "r²SCAN", "program": "dft", "energy_above_hull_meV_per_atom": 63, "magnetic_order": "none"}, "notes_on_the_results": {"notes": ["It is zero, since the crystal has an inversion centre.", "The remaining notes are on the crystal's structure and ground state.", "The crystal's relaxation began in space group Pmm2 with 20 atoms in the primitive cell, and ended within 0.03 Å of the higher symmetry of space group Pmmn.", "The crystal lies 63 meV per atom above another structure of this formula, a measured one (COD 1536764) in space group P2_1/c."]}}